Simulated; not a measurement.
{"formula": "ZnIBr2", "space_group": "P1", "property": "refractive index and optical absorption", "method": {"name": "r²SCAN+rVV10 by independent particles, moved to HSE06's gap, without excitons, local fields, phonons or spin–orbit coupling", "program": "dft", "known_error": "In our tests on 54 crystals with direct gaps over 1.2 eV, it missed the refractive index measured below the gap by 3% on average, while Abbe numbers were about a quarter too high, and absorption near the edge was often only half the measured."}, "notes": ["Local fields, which are strong in a molecule or a molecular ion, would lower the index most along its bonds, and can halve the birefringence. If p, d or f levels of I form a band edge, spin–orbit coupling mixes them, which can brighten a weak or forbidden transition, though not one that parity forbids, and can shrink the spread between polarisations.", "The onsets share the error of HSE06's gap. In our tests on 31 oxides and halides of Zn, Cd, Ga, In, Ge, Sn or Sb, HSE06's gap was nearly always narrower than the measured one, by 0.55 eV on average.", "Coordinates of k are in the reciprocal axes of the conventional cell.", "The remaining notes are on the crystal's structure and ground state.", "The gap of a halide in r²SCAN+rVV10 is typically 25 to 35% too narrow, by our tests.", "With spin–orbit coupling a gap in r²SCAN+rVV10 is usually too narrow, so it needn't be nearer the real one than the gap without."], "caution": "Some of these results are doubtful; see the notes after them.", "structure": {"cell": {"a": 5.946, "b": 6.401, "c": 8.606, "alpha": 92.93, "beta": 69.58, "gamma": 62.53}, "sites": [["Zn", "1a", 0, 0, 0], ["Zn", "1a", 0.1963, 0.4317, 0.1709], ["I", "1a", 0.205, 0.6265, 0.4422], ["I", "1a", 0.3197, 0.2284, 0.5952], ["Br", "1a", 0.0454, 0.1455, 0.2479], ["Br", "1a", 0.4361, 0.8344, 0.7556], ["Br", "1a", 0.6357, 0.2888, 0.9289], ["Br", "1a", 0.8464, 0.7179, 0.0887]], "relaxed_in": "r²SCAN+rVV10", "starting_structure": "a calculated one from the Alexandria database"}, "values": {"refractive_index_at_long_wavelengths": 2.07, "electronic_permittivity": 4.39, "refractive_index_at_589_nm": 2.19, "refractive_index_at_589_nm_by_polarisation": {"at 58° from c": 1.89, "at 19° from a": 1.92, "at 38° from b": 2.74}, "birefringence_at_long_wavelengths": 0.644, "birefringence_at_589_nm": 0.85, "abbe_number": 12, "onset_of_direct_absorption_at_1_per_μm_eV": 3.25, "onset_above_band_gap_eV": 0.37, "onset_of_direct_absorption_at_10_per_μm_eV": 3.73, "direct_absorption_at_589_nm_per_μm": 0, "efficiency_of_an_ideal_solar_cell_0.5_μm_thick_by_direct_absorption_percent": 2.7}, "ground_state": {"method": "r²SCAN+rVV10", "program": "dft", "energy_above_hull_meV_per_atom": 34, "magnetic_order": "none"}, "notes_on_the_results": {"notes": ["Every transition is moved up by 0.74 eV, which makes the least direct gap 2.90 eV, as in HSE06. The band gap in HSE06 is 2.88 eV, and without phonons nothing is absorbed between the two.", "The transition across r²SCAN+rVV10's least direct gap, at the zone-boundary point k = (0, 0.5, −0.5), is forbidden or nearly so: its Kane energy 2|p|²/m is under 0.01 eV. The first transition at that point whose mean Kane energy is 1 eV or more lies 1.17 eV higher.", "Direct absorption that is under 1 per μm, but can still matter in a thick piece, begins at the least direct gap of 2.90 eV.", "Some polarisation reaches 1 per μm at 3.10 eV, and at 3.75 eV all of them do, a spread of 0.65 eV. The first polarisation lies at 43° from b and the last at 52° from c, 79° apart. In between, the strongest absorption falls back to 0.82 per μm, at 3.64 eV.", "Up to 10 eV, the mean ε₂, smoothed by 0.1 eV, has peaks of 13 at 4.0 eV, 3.0 at 6.1 eV and 5.8 at 8.8 eV.", "The mean indices, the absorption, its onsets and the efficiency are from n and k averaged over the three principal polarisations, whose permittivities are the eigenvalues of the complex tensor. The electronic permittivity is the mean of those eigenvalues in the static limit, and so needn't be the mean index squared.", "Sunlight (AM1.5G) offers 2.6 mA/cm² above the band gap of 2.88 eV, of which a film 500 nm thick on a mirror, with no reflection at its front, absorbs 1.2. With only the radiative loss of a perfect absorber with that gap, a film's efficiency would be 2.7%.", "Spin–orbit coupling, which is left out, narrows the least direct gap by 0.22 eV, and may move the onsets by as much. The Abbe number would be lower, with the edge so near to blue light."]}, "run_times": {"this_property": ["HSE06 single point with band energies (8 atoms, 48 k-points, bands at 5 k-points): 46 s on 16 vCPUs (Intel Xeon).", "r²SCAN+rVV10 single point with independent-particle optics (8 atoms, 80 k-points, 89 bands, k·p interpolation between the k-points): 2.8 min on 4 vCPUs (Intel Xeon).", "r²SCAN+rVV10 single point with independent-particle optics (8 atoms, 80 k-points, 1 k-point for the optics, 17 empty bands): 2.1 min on 4 vCPUs (Intel Xeon).", "Together these used 32 vCPU-minutes."]}}